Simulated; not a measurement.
{"formula": "CrAl3", "space_group": "I4/mmm", "property": "Bader charges", "method": {"name": "r²SCAN, with Bader's analysis of the density", "program": "our DFT code", "known_error": "In our tests on over 100 crystals, our DFT code's and VASP's mean charges of an element differed by 0.01 e in the median, and by about 0.3 e at most, in perchlorates, where our DFT code's match a calculation with all the electrons."}, "notes": ["Sites are numbered by element in the order of the structure's list, and are given only where an element's atoms differ by 0.05 e or more.", "A Bader charge is not an oxidation state: in a salt it's usually smaller, and in an alloy it also counts how the atoms share the space.", "Our own script averages the atoms' charges, and gives any maximum of the density on a bond between two like atoms of a non-metal or metalloid to those atoms.", "Electrons between the atoms, as in an electride, count as an atom's unless the density has a maximum there.", "The remaining notes are on the crystal's structure and ground state.", "r²SCAN can give a metal moments that are too large, or that the real one lacks, and can choose the wrong order."], "structure": {"cell": {"a": 3.822, "c": 8.05}, "sites": [["Cr", "2a", 0, 0, 0], ["Al", "2b", 0, 0, 0.5], ["Al", "4d", 0, 0.5, 0.25]], "relaxed_in": "r²SCAN", "starting_structure": "a calculated one from the Materials Project"}, "values": {"mean_charges_e": {"Cr": -0.24, "Al": 0.08}, "charges_of_unlike_sites_e": {"Al1": 0.21, "Al2": 0.02}, "mean_basin_volumes_Å3": {"Cr": 15.4, "Al": 14.4}}, "ground_state": {"method": "r²SCAN", "program": "our DFT code", "energy_above_hull_meV_per_atom": 0, "magnetic_order": "antiferromagnetic"}, "run_times": {"this_property": ["Our DFT code, r²SCAN single point with Bader charges (8 atoms, 726 k-points, spin-polarised): 19 s on 4 vCPUs (AMD EPYC)."]}}